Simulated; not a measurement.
{"series": "Ru adatoms on Ru(0001), under strain", "what_changes": "the biaxial strain", "about": "These values are gathered from the members' own records, and the series may have further members that aren't given here. A pair of members is compared in the methods that have both. The methods disagree on it if two put it in opposite orders, each by more than any stated margin, and it's otherwise too close to tell if one is within that margin. Signs are counted likewise. A percentage is null where the mean size is within the margin. Agreement between methods doesn't show that they're right.", "quantities": [{"quantity": "barrier for hopping, in the easiest direction, in eV", "methods_and_checks": [{"for": ["3% of biaxial compression", "1.5% of biaxial compression", "1.5% of biaxial tension", "3% of biaxial tension"], "about": "Plane-wave PAW in the DFT code. Sites and paths were searched on a learned potential that was corrected to each member's first method, and were converged in every semilocal one, while any hybrid's values are single points. A barrier for hopping is the highest saddle on the lowest route that was found from the adatom's lowest site to a copy of it, less that site's energy. On flat faces, mostly of metals, r²SCAN+rVV10's barriers have a median error of 26% against 87 measurements, which misses our mark of 20%. No strained, capped, alloyed or partly covered metal was among them."}, {"for": ["no strain"], "about": "Plane-wave PAW in the DFT code. Sites and paths were searched on a learned potential that was corrected to each member's first method, and were converged in every semilocal one, while any hybrid's values are single points. A barrier for hopping is the highest saddle on the lowest route that was found from the adatom's lowest site to a copy of it, less that site's energy. On flat faces, mostly of metals, r²SCAN+rVV10's barriers have a median error of 26% against 87 measurements, which misses our mark of 20%."}], "members": [{"member": "3% of biaxial compression", "note": "Its own record lists a doubt.", "r²SCAN+rVV10": 0.315, "PBEsol": 0.448, "RPBE": 0.39}, {"member": "1.5% of biaxial compression", "note": "Its own record lists a doubt.", "r²SCAN+rVV10": 0.365, "PBEsol": 0.519, "RPBE": 0.454}, {"member": "no strain", "note": "Its own record lists a doubt.", "r²SCAN+rVV10": 0.437, "PBEsol": 0.582, "RPBE": 0.524}, {"member": "1.5% of biaxial tension", "r²SCAN+rVV10": 0.531, "PBEsol": 0.624, "RPBE": 0.578}, {"member": "3% of biaxial tension", "r²SCAN+rVV10": 0.567, "PBEsol": 0.64, "RPBE": 0.598}], "agreement": {"margin": 0.02, "all methods": {"on_each_member's_sign": {"agree": 5, "disagree": 0}, "on_each_pair's_order": {"agree": 9, "disagree": 0, "too_close_to_tell": 1}}, "PBEsol against r²SCAN+rVV10": {"on_each_member's_sign": {"agree": 5, "disagree": 0}, "on_each_pair's_order": {"agree": 9, "disagree": 0, "too_close_to_tell": 1}, "mean_difference": 0.12, "mean_absolute_difference_as_percent_of_the_mean_size": 27.0, "mean_absolute_difference_in_changes_between_members_as_percent_of_their_mean_size": 31.9}, "RPBE against r²SCAN+rVV10": {"on_each_member's_sign": {"agree": 5, "disagree": 0}, "on_each_pair's_order": {"agree": 9, "disagree": 0, "too_close_to_tell": 1}, "mean_difference": 0.0658, "mean_absolute_difference_as_percent_of_the_mean_size": 14.9, "mean_absolute_difference_in_changes_between_members_as_percent_of_their_mean_size": 23.3}}}, {"quantity": "adsorption energy, in eV", "methods_and_checks": ["Plane-wave PAW in the DFT code. Sites and paths were searched on a learned potential that was corrected to each member's first method, and were converged in every semilocal one, while any hybrid's values are single points. An adsorption energy is from the clean slab and the free atom, and is negative where the atom binds. Against 26 measured adsorption energies of metal atoms, nearly all on metals, r²SCAN+rVV10's median error is 26% (0.53 eV; always guessing the measured median gives 15%), and it binds too strongly in 21. That misses our mark of 10%."], "members": [{"member": "3% of biaxial compression", "note": "Its own record lists a doubt.", "r²SCAN+rVV10": -5.052, "PBEsol": -5.99, "RPBE": -4.568}, {"member": "1.5% of biaxial compression", "note": "Its own record lists a doubt.", "r²SCAN+rVV10": -5.151, "PBEsol": -6.115, "RPBE": -4.67}, {"member": "no strain", "note": "Its own record lists a doubt.", "r²SCAN+rVV10": -5.267, "PBEsol": -6.246, "RPBE": -4.788}, {"member": "1.5% of biaxial tension", "r²SCAN+rVV10": -5.417, "PBEsol": -6.397, "RPBE": -4.925}, {"member": "3% of biaxial tension", "r²SCAN+rVV10": -5.581, "PBEsol": -6.558, "RPBE": -5.063}], "agreement": {"margin": 0.02, "all methods": {"on_each_member's_sign": {"agree": 5, "disagree": 0}, "on_each_pair's_order": {"agree": 10, "disagree": 0}}, "PBEsol against r²SCAN+rVV10": {"on_each_member's_sign": {"agree": 5, "disagree": 0}, "on_each_pair's_order": {"agree": 10, "disagree": 0}, "mean_difference": -0.968, "mean_absolute_difference_as_percent_of_the_mean_size": 18.3, "mean_absolute_difference_in_changes_between_members_as_percent_of_their_mean_size": 7.5}, "RPBE against r²SCAN+rVV10": {"on_each_member's_sign": {"agree": 5, "disagree": 0}, "on_each_pair's_order": {"agree": 10, "disagree": 0}, "mean_difference": 0.491, "mean_absolute_difference_as_percent_of_the_mean_size": 9.3, "mean_absolute_difference_in_changes_between_members_as_percent_of_their_mean_size": 6.7}}}]}